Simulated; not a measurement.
{"material": "amorphous Y₆₅Zr₁₉Hf₁₀Ta₆ oxide", "nominal_atomic_percent": {"Hf": 3.7, "O": 63.03, "Ta": 2.22, "Y": 24.03, "Zr": 7.02}, "how_its_cells_were_made": "The learned potential PET-MAD-S 1.6 cooled 6 melts of about 100 atoms (starting temperature 3500 to 4300 K) at 85 to 700 K/ps, with its pressure corrected to DFT's, to 45% of their starting temperature, and then to 300 K in a few ps. VASP, in r²SCAN+rVV10 without spin, then relaxed each glass's atoms and volume at 0 K. Springs kept the hot anions from pairing. So fast a quench leaves more disorder than a real glass has, and the composition may really crystallise or unmix.", "cell": "Number 6 of 6. One cell's values scatter about the glass's.", "atoms_in_the_cell": {"Hf": 4, "O": 63, "Ta": 2, "Y": 24, "Zr": 7}, "structure": {"method": "A learned potential's quench, last relaxed in r²SCAN+rVV10 by our DFT code.", "cubic_cell_side_angstrom": 11.134, "positions_angstrom": {"Hf": [[0.76, 4.11, 5.84], [9.85, 1.71, 6.8], [2.77, 0.46, 10.16], [2.58, 8.4, 10.63]], "O": [[1.76, 1.28, 8.51], [10.03, 3.61, 2.13], [3.82, 10.34, 3.28], [1.05, 0.52, 3.25], [1.57, 1.71, 0.14], [9.44, 1.03, 2.96], [6.6, 2.64, 4.37], [2.94, 7.91, 4.14], [7.24, 2.48, 1.0], [10.02, 1.12, 0.1], [4.59, 1.99, 5.76], [2.07, 2.65, 5.73], [6.69, 10.64, 2.49], [7.58, 4.85, 2.89], [4.1, 2.09, 10.03], [7.49, 3.96, 9.94], [2.38, 7.67, 1.29], [10.78, 11.01, 6.35], [3.97, 10.79, 8.67], [8.73, 6.28, 7.6], [5.13, 5.34, 3.52], [1.7, 4.9, 1.47], [6.86, 0.4, 8.15], [10.46, 7.67, 5.95], [5.03, 7.28, 1.68], [7.84, 8.43, 6.04], [4.78, 8.67, 10.5], [3.11, 10.71, 5.86], [10.14, 9.13, 8.54], [10.33, 4.42, 10.34], [3.09, 10.27, 0.57], [0.86, 9.63, 4.69], [3.72, 2.54, 2.52], [10.66, 2.05, 4.94], [1.8, 4.14, 9.87], [9.81, 0.86, 8.6], [10.23, 6.37, 1.07], [6.83, 5.65, 5.94], [4.67, 7.89, 6.68], [8.21, 2.81, 6.46], [4.86, 4.58, 0.72], [3.71, 4.58, 6.9], [8.85, 9.48, 0.54], [1.1, 5.77, 6.93], [0.19, 7.52, 3.26], [5.89, 5.99, 8.56], [1.87, 8.2, 7.03], [1.55, 9.96, 9.62], [1.65, 5.44, 4.35], [5.88, 2.88, 7.72], [8.43, 0.33, 5.62], [10.14, 4.74, 4.8], [7.05, 8.78, 8.58], [5.88, 10.6, 5.52], [5.85, 8.2, 3.84], [3.32, 6.64, 9.9], [8.25, 7.49, 3.24], [7.26, 6.44, 0.88], [10.89, 3.3, 7.47], [6.22, 0.02, 10.9], [0.82, 7.31, 9.9], [9.65, 9.72, 3.51], [0.25, 9.4, 1.1]], "Ta": [[6.57, 6.59, 2.69], [10.67, 11.07, 4.39]], "Y": [[5.43, 6.38, 10.68], [6.32, 2.13, 9.89], [10.51, 10.23, 10.36], [3.09, 3.39, 0.44], [3.25, 6.22, 2.7], [10.69, 7.13, 8.05], [1.83, 9.43, 2.64], [11.13, 5.37, 2.85], [3.12, 1.24, 4.26], [8.09, 0.42, 1.2], [5.77, 3.31, 2.36], [7.59, 4.46, 7.91], [0.11, 2.51, 9.57], [0.01, 1.8, 1.76], [1.57, 10.34, 7.31], [8.56, 4.56, 0.63], [3.48, 2.53, 7.6], [5.25, 4.24, 5.45], [8.78, 3.0, 3.98], [7.51, 9.69, 4.23], [8.82, 6.53, 5.27], [3.16, 6.45, 7.76], [8.58, 10.03, 7.46], [5.08, 9.64, 1.56]], "Zr": [[6.5, 1.36, 6.23], [0.76, 5.56, 10.85], [6.52, 7.35, 7.23], [4.32, 9.31, 5.08], [1.14, 7.48, 5.2], [5.7, 10.09, 9.3], [9.85, 8.29, 1.85]]}}, "density": {"method": "The volume that VASP's r²SCAN+rVV10 gave after the learned potential's quench.", "known_error": "It was 4% from the measured density (root mean square) in 45 oxide glasses and dense films.", "g_per_cm3": 5.84}, "thermal_conductivity": {"method": "Calculated by the harmonic theory of Allen and Feldman, in r²SCAN+rVV10 without spin, by our plane-wave PAW DFT code. That relaxed the cell's atoms again at its volume, to 0.003 eV/Å, and found its force constants by perturbation theory, at 500 eV and Γ. They were interpolated to 4×4×4 wavevectors, with the long-ranged forces of the Born charges. A mode's diffusivity sums its couplings to the others by the heat flux, and we gave that sum's delta function a Gaussian's standard deviation of 1 meV, which is four spacings of the lower half of the modes. The modes have Bose–Einstein statistics, and the structure is frozen at every temperature. Anharmonicity, the long free paths of sound waves, any electrons' heat and a film's interfaces are left out.", "known_error": "It usually reads low, and it failed its check on films. For about 55 bulk oxide glasses at room temperature, it gave a median 0.8 of the measured value, and 0.65 to 1.1 for eight in ten. About a quarter of those were measured as diffusivities, which we multiplied by our own heat capacities. For 19 oxide and nitride films the median was 0.8 too, but that range was 0.5 to 1.6, and it predicted the changes between one laboratory's films no better than assuming none. In–Zn and In–Ga–Zn oxides read 0.45 to 0.75, and no oxide of Hf or Zr could be checked. Other temperatures are nearly unchecked, and the cold values can be much lower still, as Si₃N₄'s was at 100 K.", "at_300_k_w_per_m_k": 0.919, "along_x_y_and_z_at_300_k_w_per_m_k": [0.945, 0.935, 0.878], "by_temperature_w_per_m_k": {"100 K": 0.497, "150 K": 0.67, "200 K": 0.787, "250 K": 0.866, "300 K": 0.919, "400 K": 0.983, "500 K": 1.02, "600 K": 1.04}}, "dielectric_response": {"method": "Perturbation theory in r²SCAN+rVV10 by our DFT code, on a shifted 2×2×2 mesh, with the ions' part from the harmonic modes at Γ. One soft mode can dominate that part in a cell.", "known_error": "These weren't themselves checked against measurements. In 356 oxide cells both constants were a median 2% above those of a method in VASP, whose static constant erred by about 25% against measured oxides. That one was 1.6 to 1.8 times too high for five of nine films with much La or Zr, and only 0.4 to 0.6 of the four highest measured constants, those of Nb₂O₅, SrTa₂O₆, LaLuO₃ and a bismuth borate.", "electronic_dielectric_constant": 4.11, "static_dielectric_constant": 22.4, "mean_born_charges_e": {"Hf": 4.7, "O": -2.46, "Ta": 5.45, "Y": 3.78, "Zr": 4.91}}, "notes_on_the_results": {"remarks": ["2 of the 6 melts showed Bragg peaks at first, and ended amorphous only when cooled again, faster."]}, "run_times": ["r²SCAN+rVV10 relaxation, perturbation theory with a field and Allen–Feldman sums in our DFT code (100 atoms): 721 s on 16 vCPUs (AMD EPYC)."]}